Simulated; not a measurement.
{"formula": "NiCo3F8", "space_group": "P1", "property": "a calculation that gave no result", "of": {"calculation": "the phonons' Boltzmann equation", "settings": {"functional": "r2SCAN+U", "temperature": 300, "grain": 100}}, "method": {"name": "the phonons' Boltzmann equation, for the crystal as relaxed in r²SCAN+U (U = 2.4 eV on Ni and 2.3 eV on Co)", "program": "dft"}, "notes": ["The remaining notes are on the crystal's structure and ground state.", "In our tests on five chlorides and bromides, the gap in r²SCAN with a U was up to 1.5 eV too narrow. We have tested no fluoride, whose gap may be several eV too narrow.", "r²SCAN+U can choose the wrong magnetic order, or give one to a crystal that really has none.", "With a U, an order of the d orbitals can distort a crystal far more than it really does."], "caution": "Some of these results are doubtful; see the notes after them.", "structure": {"cell": {"a": 4.025, "b": 6.686, "c": 6.687, "alpha": 72.41, "beta": 89.86, "gamma": 72.83}, "sites": [["Ni", "1a", 0, 0, 0], ["Co", "1a", 0.5892, 0.8041, 0.3954], ["Co", "1a", 0.6883, 0.6162, 0.9946], ["Co", "1a", 0.8983, 0.1908, 0.4], ["F", "1a", 0.0602, 0.8771, 0.3334], ["F", "1a", 0.1554, 0.6859, 0.9923], ["F", "1a", 0.4315, 0.1265, 0.4021], ["F", "1a", 0.5308, 0.9387, 0.0479], ["F", "1a", 0.6702, 0.6783, 0.6936], ["F", "1a", 0.7383, 0.5279, 0.3181], ["F", "1a", 0.8569, 0.2787, 0.0727], ["F", "1a", 0.9381, 0.1282, 0.7022]], "relaxed_in": "r²SCAN+U (U = 2.4 eV on Ni and 2.3 eV on Co)", "starting_structure": "a calculated one from the Alexandria database"}, "ground_state": {"method": "r²SCAN+U", "program": "dft", "energy_above_hull_meV_per_atom": 109, "magnetic_order": "antiferromagnetic"}, "notes_on_the_results": {"notes": ["Those differ slightly, which adds to the error of any difference between the runs, and can by itself fail a check.", "The conductivity isn't settled, since in 1 of the first 2 pairs of displaced supercells the electrons settled with other magnetic moments than the crystal's at rest.", "The remaining notes are on the crystal's structure and ground state.", "The crystal's structure is within 0.1 Å of space group Cm.", "The crystal's relaxation began in space group Cm with 12 atoms in the primitive cell, and didn't keep that symmetry."]}, "run_times": {"this_calculation": ["Drawing of randomly displaced supercells: 4 s on 4 vCPUs (Intel Xeon).", "r²SCAN+U single point, with its SCF unconverged, 2 runs (120 atoms, 2 k-points, spin-polarised): 13 to 14 min each on 16 vCPUs (Intel Xeon).", "r²SCAN+U single point, 2 runs (120 atoms, 2 k-points, spin-polarised): 65 min to 2.1 h each on 32 vCPUs (Intel Xeon).", "r²SCAN+U single point, 2 runs (72 atoms, 2×2×2 k-mesh, spin-polarised): 2.0 to 2.2 min each on 16 vCPUs (Intel Xeon).", "Together these used 110 vCPU-hours."]}}